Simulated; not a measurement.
{"material": "Zr₆FeAl₂ on GaN(0001)", "family": "contacts to nitride semiconductors", "design": {"semiconductor": "GaN", "face": "(0001)", "contact": "Zr6FeAl2"}, "name": "Zr₆FeAl₂ on GaN(0001)", "semiconductor": "GaN", "semiconductor_face": "(0001)", "contact": "Zr6FeAl2", "contact_structure": "relaxed from COD 8104156", "contact_space_group": "P-62m", "spin": "none, so any magnetic order is left out", "terminating_element": null, "segregated_element": null, "method": "Periodic cells of alternating semiconductor and contact, each with two interfaces and its own orientation of the contact, which takes the strain. The learned potential PET-MAD chose each cell's endings and arrangement. Our DFT code then relaxed all but the semiconductor's middle in r²SCAN (PAW, 480 eV). A barrier joins r²SCAN's Fermi level to the bulk's HSE06 band edges through the electrostatic potential in that middle, with spin–orbit coupling in the valence edge. It is the named face's, and the interface energy is the mean of that face's and the opposite one's. The interface energy is against the bulk semiconductor and the strained contact, whose strain energy is the learned potential's, at the chemical potentials given, which are in the middle of any range that is left free, and against the pure element for any added atoms. That with no reservoir has each cell at the potentials that favour it least, of those that the two crystals allow. A relaxation has settled once its forces are under 0.12 eV/Å and the next step promises under 0.03 eV, or once they are under 0.35 eV/Å and two steps have gained under 0.03 eV.", "check_against_measurements": {"summary": "This method failed its comparison with measurements on such contacts. Against published electron barriers of 13 contacts on GaN and AlN, it was 1.16 eV off (root mean square), though studies of n-type and p-type layers differ by more than that among themselves. Within one study, the difference between two contacts was 1.00 eV off, which is worse than the 0.42 eV of predicting none. AlGaN₂, BN, most compounds and interface energies are unchecked. That comparison came before the search was made to favour stoichiometric faces, and a rerun of most of its cases was still worse than predicting none. The calculated gaps of GaN and AlN are 3.15 and 5.61 eV, against a measured 3.43 (Liu et al., MRS Proceedings) and 6.02 (Physical Review B 82, 075208, 2010). So these values are this method's, and aren't known to be a real contact's.", "properties": {}}, "notes": ["on this polar face the barrier is rough, as the potential's slope in the semiconductor's middle is followed in a straight line to the face", "every interface is clean and at 0 K; the search lets the outer 3 to 4 Å of each crystal mix, which for a reactive metal can take up most or all of the contact, as that may be only 11 Å thick", "the search is short and can miss the lowest arrangement, and the barriers have no image lowering or band bending", "the k-mesh is shifted to leave out the zone's centre, so states at a band's very edge aren't sampled; a negative barrier means that the Fermi level lies in the band, and its size is rough", "VASP supplied the band edges' small steps from the k-mesh to the true extrema, and the spin–orbit shift", "in choosing the cells, any more or less N than a stoichiometric face has was priced at whichever end of the semiconductor's range of chemical potentials favours it least", "the search could add or remove outer atoms, so the element that meets the contact needn't be the one that usually ends this face"], "caution": "Some of these results are doubtful; see the notes after them.", "electron_barrier_eV": 0.99, "hole_barrier_eV": 2.16, "hse06_band_gap_eV": 3.15, "interface_energy_J_per_m2": -0.61, "interface_energy_with_no_reservoir_J_per_m2": 0.19, "values_are": "means over the cells", "cells_without_a_result": 0, "barrier_standard_error_eV": 0.53, "barrier_standard_error_is": "from these cells' scatter", "chemical_potentials_against_the_elements_eV": {"Ga": -0.65, "N": -0.65, "Zr": -0.14, "Fe": -0.82, "Al": -0.41}, "cells": [{"contact_face": "(10-11)", "contact_strains_percent": [6.1, -4.5], "area_angstrom2": 61.6, "formula": "Al10Fe4Ga57N64Zr30", "electron_barrier_eV": 0.22, "hole_barrier_eV": 2.93, "interface_energy_J_per_m2": -0.49, "rough_electron_barrier_at_the_opposite_face_eV": 0.21, "depth_of_the_deepest_atom_whose_bonding_differs_from_the_bulks_angstrom": 5.2, "k_mesh": [4, 4, 1], "largest_force_eV_per_angstrom": 0.099, "relaxation_settled": true, "thickest_mixed_layer_angstrom": 2.7, "contact_atoms": 44, "contact_atoms_over_3.6_angstrom_from_the_semiconductors": 19, "structure_from_the_learned_potential": {"lattice_angstrom": [[-1.594, 8.284, 0.0], [-6.377, -5.523, 0.0], [0.192, 0.849, 36.881]], "species": ["Zr", "Al", "Zr", "Fe", "Al", "Ga", "N", "Zr", "Zr", "Zr", "Zr", "Zr", "N", "N", "N", "N", "N", "N", "N", "Ga", "Ga", "Ga", "Ga", "Ga", "Ga", "Ga", "N", "N", "N", "N", "N", "N", "N", "Ga", "Ga", "Ga", "Ga", "Ga", "Ga", "Ga", "N", "N", "N", "N", "N", "N", "N", "Ga", "Ga", "Ga", "Ga", "Ga", "Ga", "Ga", "N", "N", "N", "N", "N", "N", "N", "Ga", "Ga", "Ga", "Ga", "Ga", "Ga", "Ga", "N", "N", "N", "N", "N", "N", "N", "Ga", "Ga", "Ga", "Ga", "Ga", "Ga", "Ga", "N", "N", "N", "N", "N", "N", "N", "Ga", "Ga", "Ga", "Ga", "Ga", "Ga", "Ga", "N", "N", "N", "N", "N", "N", "N", "Ga", "Ga", "Ga", "Ga", "Ga", "Ga", "Ga", "Ga", "Ga", "Ga", "Ga", "N", "N", "N", "N", "Ga", "N", "N", "N", "Ga", "Ga", "Al", "Zr", "N", "Zr", "N", "N", "N", "Al", "N", "N", "Zr", "Zr", "Zr", "Zr", "N", "Zr", "Al", "Fe", "Al", "Zr", "Zr", "Zr", "Zr", "Zr", "Al", "Fe", "Zr", "Al", "Zr", "Zr", "Zr", "Zr", "Zr", "Al", "Fe", "Zr", "Al", "Zr", "Zr", "Zr", "Zr"], "cartesian_positions_angstrom": [[-6.522, 0.475, -15.262], [-3.504, 2.284, -14.724], [-6.179, 3.446, -14.258], [-1.553, -0.688, -14.201], [-5.424, -2.09, -14.266], [-1.422, 3.972, -13.846], [-6.278, 1.586, -13.396], [-1.416, 1.279, -12.659], [-4.619, 0.673, -12.561], [-1.656, 6.561, -12.477], [-3.288, -2.022, -12.471], [-3.436, 3.625, -12.216], [-0.066, -0.002, -10.853], [-1.626, 2.694, -10.752], [-3.182, 5.515, -10.811], [-3.226, -0.02, -10.797], [-6.363, 0.087, -10.79], [-4.711, 2.726, -10.686], [-4.693, -2.717, -10.718], [-6.296, -3.655, -10.129], [-1.498, 4.561, -10.098], [-6.37, 1.904, -10.059], [-1.628, -0.891, -10.031], [-4.845, -0.92, -10.01], [-3.153, 1.77, -9.935], [-4.823, 4.596, -9.939], [-1.582, 4.6, -8.162], [-6.362, -3.678, -8.169], [-1.601, -0.923, -8.124], [-6.386, 1.867, -8.127], [-4.792, -0.908, -8.097], [-3.181, 1.819, -8.047], [-4.768, 4.597, -8.058], [-1.569, 2.764, -7.464], [-0.003, 0.02, -7.465], [-6.388, 0.021, -7.459], [-3.16, 5.519, -7.454], [-4.793, -2.756, -7.442], [-4.786, 2.749, -7.423], [-3.192, -0.021, -7.415], [-4.785, -2.761, -5.516], [-6.381, 0.006, -5.526], [-3.187, -0.008, -5.498], [-4.783, 2.759, -5.502], [-0.003, 0.005, -5.53], [-1.586, 2.764, -5.528], [-3.179, 5.523, -5.523], [-6.376, -3.681, -4.857], [-1.589, 4.601, -4.858], [-4.789, -0.919, -4.856], [-6.382, 1.844, -4.857], [-1.587, -0.923, -4.856], [-3.181, 1.842, -4.859], [-4.779, 4.606, -4.86], [-6.377, -3.682, -2.917], [-1.594, 4.602, -2.917], [-4.783, -0.92, -2.917], [-6.377, 1.841, -2.917], [-1.594, -0.92, -2.917], [-3.188, 1.841, -2.917], [-4.783, 4.602, -2.917], [-4.783, -2.761, -2.277], [-6.377, 0.0, -2.277], [-3.188, 0.0, -2.277], [-4.783, 2.761, -2.277], [0.0, 0.0, -2.277], [-1.594, 2.761, -2.277], [-3.188, 5.522, -2.277], [-4.783, -2.761, -0.32], [-6.377, 0.0, -0.32], [-3.188, 0.0, -0.32], [-4.783, 2.761, -0.32], [0.0, 0.0, -0.32], [-1.594, 2.761, -0.32], [-3.188, 5.522, -0.32], [-6.377, -3.682, 0.32], [-1.594, 4.602, 0.32], [-4.783, -0.92, 0.32], [-6.377, 1.841, 0.32], [-1.594, -0.92, 0.32], [-3.188, 1.841, 0.32], [-4.783, 4.602, 0.32], [-6.377, -3.682, 2.277], [-1.594, 4.602, 2.277], [-4.783, -0.92, 2.277], [-6.377, 1.841, 2.277], [-1.594, -0.92, 2.277], [-3.188, 1.841, 2.277], [-4.783, 4.602, 2.277], [-4.783, -2.761, 2.917], [-6.377, 0.0, 2.917], [-3.188, 0.0, 2.917], [-4.783, 2.761, 2.917], [0.0, 0.0, 2.917], [-1.594, 2.761, 2.917], [-3.188, 5.522, 2.917], [-4.77, -2.769, 4.927], [-6.41, -0.033, 4.906], [-3.173, 0.006, 4.804], [-4.781, 2.781, 4.924], [0.056, 0.041, 4.817], [-1.6, 2.735, 4.964], [-3.237, 5.504, 4.943], [-6.34, -3.684, 5.57], [-1.659, 4.579, 5.418], [-4.718, -0.933, 5.55], [-6.372, 1.839, 5.466], [-1.568, -0.886, 5.506], [-3.229, 1.794, 5.512], [-4.822, 4.6, 5.677], [-6.302, -0.254, 7.658], [-8.379, 2.38, 7.567], [-3.511, -0.415, 7.746], [-1.752, 2.428, 8.08], [-6.517, 1.66, 7.467], [-3.357, 1.598, 7.48], [-4.943, 4.478, 7.763], [-1.72, 4.457, 7.93], [-4.932, 2.528, 8.23], [-6.449, -3.899, 7.604], [-1.89, -1.012, 8.799], [-5.099, -1.145, 8.903], [-3.461, 5.344, 8.653], [-4.986, -3.129, 8.725], [-1.381, 4.297, 9.902], [-1.665, 0.224, 10.464], [-4.814, 2.098, 10.145], [-5.133, 0.027, 10.659], [-1.704, 2.399, 10.103], [-3.163, 4.845, 10.596], [-4.858, -3.494, 10.708], [-3.338, 2.954, 11.038], [-3.298, -0.45, 11.499], [-1.748, 7.672, 11.493], [-6.18, 2.805, 11.717], [-6.551, -2.878, 11.952], [-3.312, -2.522, 11.834], [-1.597, 5.686, 12.265], [-5.781, 0.687, 12.663], [-3.496, 0.782, 13.347], [-0.632, 0.088, 13.405], [-5.708, -1.112, 13.506], [-3.975, 3.669, 13.701], [-4.992, -3.699, 14.66], [-6.364, 1.391, 14.625], [-1.208, 3.701, 14.939], [-3.176, 6.135, 15.149], [-4.352, -0.884, 15.831], [-1.598, 0.785, 15.956], [-6.619, -0.076, 16.664], [-4.025, 2.325, 16.366], [-5.099, 4.897, 17.184], [-7.176, 2.428, 17.323], [-6.28, -2.789, 17.717], [-2.262, 4.715, 17.984], [-2.23, -0.982, 18.395], [-5.279, 0.19, 18.747], [-2.479, 1.851, 18.822], [-7.672, 1.092, 19.337], [-4.87, 3.313, 19.651], [-4.376, -2.327, 20.07], [-6.492, -4.822, 20.309], [-7.262, -1.857, 20.59], [-3.165, 6.084, 21.458], [-3.312, 0.389, 21.261]]}, "structure_relaxed_in_r2scan": {"lattice_angstrom": [[-1.594, 8.284, 0.0], [-6.377, -5.523, 0.0], [0.25, 0.781, 36.816]], "species": ["Zr", "Al", "Zr", "Fe", "Al", "Ga", "N", "Zr", "Zr", "Zr", "Zr", "Zr", "N", "N", "N", "N", "N", "N", "N", "Ga", "Ga", "Ga", "Ga", "Ga", "Ga", "Ga", "N", "N", "N", "N", "N", "N", "N", "Ga", "Ga", "Ga", "Ga", "Ga", "Ga", "Ga", "N", "N", "N", "N", "N", "N", "N", "Ga", "Ga", "Ga", "Ga", "Ga", "Ga", "Ga", "N", "N", "N", "N", "N", "N", "N", "Ga", "Ga", "Ga", "Ga", "Ga", "Ga", "Ga", "N", "N", "N", "N", "N", "N", "N", "Ga", "Ga", "Ga", "Ga", "Ga", "Ga", "Ga", "N", "N", "N", "N", "N", "N", "N", "Ga", "Ga", "Ga", "Ga", "Ga", "Ga", "Ga", "N", "N", "N", "N", "N", "N", "N", "Ga", "Ga", "Ga", "Ga", "Ga", "Ga", "Ga", "Ga", "Ga", "Ga", "Ga", "N", "N", "N", "N", "Ga", "N", "N", "N", "Ga", "Ga", "Al", "Zr", "N", "Zr", "N", "N", "N", "Al", "N", "N", "Zr", "Zr", "Zr", "Zr", "N", "Zr", "Al", "Fe", "Al", "Zr", "Zr", "Zr", "Zr", "Zr", "Al", "Fe", "Zr", "Al", "Zr", "Zr", "Zr", "Zr", "Zr", "Al", "Fe", "Zr", "Al", "Zr", "Zr", "Zr", "Zr"], "cartesian_positions_angstrom": [[-6.499, 0.433, -15.284], [-3.386, 2.246, -14.83], [-6.049, 3.369, -14.253], [-1.72, -0.666, -14.129], [-5.514, -2.284, -14.3], [-1.452, 3.986, -13.9], [-6.27, 1.494, -13.392], [-1.261, 1.394, -12.736], [-4.498, 0.765, -12.617], [-1.687, 6.606, -12.538], [-3.313, -1.969, -12.541], [-3.444, 3.615, -12.272], [-0.062, 0.004, -10.827], [-1.615, 2.702, -10.732], [-3.191, 5.521, -10.825], [-3.266, -0.03, -10.741], [-6.384, 0.087, -10.743], [-4.709, 2.74, -10.681], [-4.713, -2.721, -10.692], [-6.305, -3.657, -10.11], [-1.521, 4.577, -10.119], [-6.377, 1.898, -10.08], [-1.642, -0.889, -10.063], [-4.869, -0.916, -10.024], [-3.148, 1.771, -9.966], [-4.82, 4.609, -9.972], [-1.594, 4.598, -8.144], [-6.368, -3.681, -8.134], [-1.605, -0.924, -8.116], [-6.384, 1.867, -8.113], [-4.801, -0.914, -8.069], [-3.184, 1.822, -8.042], [-4.771, 4.6, -8.056], [-1.579, 2.764, -7.472], [-0.008, 0.012, -7.475], [-6.393, 0.019, -7.473], [-3.168, 5.52, -7.466], [-4.792, -2.758, -7.453], [-4.785, 2.752, -7.442], [-3.198, -0.02, -7.435], [-4.785, -2.763, -5.503], [-6.384, 0.007, -5.515], [-3.188, -0.007, -5.492], [-4.784, 2.759, -5.496], [-0.006, 0.003, -5.518], [-1.589, 2.765, -5.515], [-3.183, 5.522, -5.513], [-6.378, -3.682, -4.868], [-1.592, 4.602, -4.869], [-4.791, -0.919, -4.869], [-6.383, 1.843, -4.869], [-1.591, -0.923, -4.866], [-3.184, 1.841, -4.87], [-4.781, 4.604, -4.87], [-6.377, -3.682, -2.917], [-1.594, 4.602, -2.917], [-4.783, -0.92, -2.917], [-6.377, 1.841, -2.917], [-1.594, -0.92, -2.917], [-3.188, 1.841, -2.917], [-4.783, 4.602, -2.917], [-4.783, -2.761, -2.277], [-6.377, 0.0, -2.277], [-3.188, 0.0, -2.277], [-4.783, 2.761, -2.277], [0.0, 0.0, -2.277], [-1.594, 2.761, -2.277], [-3.188, 5.522, -2.277], [-4.783, -2.761, -0.32], [-6.377, 0.0, -0.32], [-3.188, 0.0, -0.32], [-4.783, 2.761, -0.32], [0.0, 0.0, -0.32], [-1.594, 2.761, -0.32], [-3.188, 5.522, -0.32], [-6.377, -3.682, 0.32], [-1.594, 4.602, 0.32], [-4.783, -0.92, 0.32], [-6.377, 1.841, 0.32], [-1.594, -0.92, 0.32], [-3.188, 1.841, 0.32], [-4.783, 4.602, 0.32], [-6.377, -3.682, 2.277], [-1.594, 4.602, 2.277], [-4.783, -0.92, 2.277], [-6.377, 1.841, 2.277], [-1.594, -0.92, 2.277], [-3.188, 1.841, 2.277], [-4.783, 4.602, 2.277], [-4.783, -2.761, 2.917], [-6.377, 0.0, 2.917], [-3.188, 0.0, 2.917], [-4.783, 2.761, 2.917], [0.0, 0.0, 2.917], [-1.594, 2.761, 2.917], [-3.188, 5.522, 2.917], [-4.771, -2.764, 4.914], [-6.41, -0.023, 4.877], [-3.162, 0.006, 4.793], [-4.782, 2.777, 4.909], [0.057, 0.041, 4.805], [-1.596, 2.743, 4.941], [-3.226, 5.499, 4.923], [-6.342, -3.688, 5.568], [-1.648, 4.582, 5.479], [-4.722, -0.925, 5.573], [-6.379, 1.835, 5.47], [-1.565, -0.893, 5.53], [-3.222, 1.793, 5.509], [-4.817, 4.6, 5.67], [-6.318, -0.243, 7.693], [-8.366, 2.386, 7.593], [-3.478, -0.41, 7.755], [-1.738, 2.431, 8.086], [-6.505, 1.667, 7.454], [-3.341, 1.602, 7.462], [-4.923, 4.47, 7.727], [-1.73, 4.446, 7.873], [-4.915, 2.532, 8.233], [-6.444, -3.898, 7.578], [-1.872, -1.003, 8.816], [-5.059, -1.123, 8.872], [-3.465, 5.35, 8.652], [-4.961, -3.132, 8.712], [-1.369, 4.346, 9.878], [-1.717, 0.27, 10.472], [-4.768, 2.113, 10.111], [-5.13, 0.052, 10.645], [-1.672, 2.448, 10.09], [-3.122, 4.851, 10.578], [-4.798, -3.503, 10.636], [-3.328, 2.976, 11.016], [-3.327, -0.433, 11.537], [-1.768, 7.817, 11.496], [-6.137, 2.798, 11.74], [-6.493, -2.985, 11.894], [-3.326, -2.494, 11.88], [-1.614, 5.715, 12.251], [-5.789, 0.709, 12.616], [-3.45, 0.838, 13.361], [-0.618, 0.051, 13.389], [-5.718, -1.097, 13.368], [-3.949, 3.683, 13.7], [-5.011, -3.716, 14.595], [-6.35, 1.39, 14.621], [-1.186, 3.657, 14.866], [-3.117, 6.109, 15.078], [-4.326, -0.906, 15.752], [-1.579, 0.732, 15.896], [-6.586, -0.095, 16.575], [-3.962, 2.317, 16.348], [-5.084, 4.882, 17.109], [-7.171, 2.421, 17.33], [-6.292, -2.828, 17.635], [-2.247, 4.69, 17.872], [-2.189, -1.015, 18.364], [-5.23, 0.149, 18.639], [-2.463, 1.818, 18.814], [-7.662, 1.078, 19.365], [-4.898, 3.239, 19.543], [-4.379, -2.426, 19.973], [-6.526, -4.866, 20.396], [-7.202, -1.754, 20.396], [-3.163, 6.047, 21.381], [-3.416, 0.23, 21.166]]}}, {"contact_face": "(10-11)", "contact_strains_percent": [6.1, -4.5], "area_angstrom2": 61.6, "formula": "Al9Fe4Ga56N64Zr32", "electron_barrier_eV": 2.01, "hole_barrier_eV": 1.15, "interface_energy_J_per_m2": -0.66, "rough_electron_barrier_at_the_opposite_face_eV": -0.71, "depth_of_the_deepest_atom_whose_bonding_differs_from_the_bulks_angstrom": 5.2, "k_mesh": [4, 4, 1], "largest_force_eV_per_angstrom": 0.136, "relaxation_settled": true, "thickest_mixed_layer_angstrom": 2.5, "contact_atoms": 45, "contact_atoms_over_3.6_angstrom_from_the_semiconductors": 21, "structure_from_the_learned_potential": {"lattice_angstrom": [[-1.594, -8.284, 0.0], [6.377, -5.523, 0.0], [3.043, 2.375, 37.151]], "species": ["Zr", "Al", "Zr", "Fe", "Al", "N", "Zr", "Zr", "Zr", "Zr", "Zr", "Zr", "N", "N", "N", "N", "N", "N", "N", "Ga", "Ga", "Ga", "Ga", "Ga", "Ga", "Ga", "N", "N", "N", "N", "N", "N", "N", "Ga", "Ga", "Ga", "Ga", "Ga", "Ga", "Ga", "N", "N", "N", "N", "N", "N", "N", "Ga", "Ga", "Ga", "Ga", "Ga", "Ga", "Ga", "N", "N", "N", "N", "N", "N", "N", "Ga", "Ga", "Ga", "Ga", "Ga", "Ga", "Ga", "N", "N", "N", "N", "N", "N", "N", "Ga", "Ga", "Ga", "Ga", "Ga", "Ga", "Ga", "N", "N", "N", "N", "N", "N", "N", "Ga", "Ga", "Ga", "Ga", "Ga", "Ga", "Ga", "N", "N", "N", "N", "N", "N", "N", "Ga", "Ga", "Ga", "Ga", "Ga", "Ga", "Ga", "Ga", "Ga", "Ga", "Ga", "N", "N", "Ga", "N", "N", "Ga", "N", "N", "Ga", "N", "Zr", "Zr", "N", "Al", "N", "N", "Zr", "N", "N", "N", "Zr", "N", "Zr", "Zr", "Zr", "Al", "Zr", "Fe", "Al", "Zr", "Zr", "Zr", "Zr", "Zr", "Al", "Fe", "Zr", "Al", "Zr", "Zr", "Zr", "Zr", "Zr", "Al", "Fe", "Zr", "Al", "Zr", "Zr", "Zr", "Zr"], "cartesian_positions_angstrom": [[1.436, -7.754, -15.052], [6.358, -5.54, -14.777], [1.602, -2.488, -14.692], [3.214, -9.369, -14.146], [1.395, -5.136, -13.555], [2.975, -3.896, -13.721], [4.734, -4.495, -12.679], [3.191, -7.358, -12.501], [4.934, -10.101, -12.457], [-0.043, -7.373, -12.457], [1.597, -10.208, -12.395], [-0.011, -1.782, -12.428], [1.619, -8.259, -10.82], [3.165, -11.06, -10.825], [3.255, -5.55, -10.8], [4.804, -8.29, -10.788], [-1.583, -8.283, -10.779], [-0.078, -5.552, -10.723], [1.61, -2.677, -10.731], [1.597, -6.372, -10.087], [3.148, -3.738, -10.048], [0.075, -3.7, -10.041], [3.202, -9.2, -10.024], [4.736, -11.978, -9.991], [4.798, -6.431, -10.0], [0.021, -9.166, -9.967], [1.602, -6.435, -8.156], [3.193, -9.207, -8.129], [3.187, -3.687, -8.133], [0.011, -3.682, -8.128], [4.763, -11.972, -8.092], [4.797, -6.452, -8.101], [0.011, -9.182, -8.081], [0.004, -5.526, -7.458], [3.189, -5.525, -7.449], [1.601, -2.76, -7.445], [4.796, -8.294, -7.446], [1.61, -8.26, -7.444], [3.174, -11.047, -7.438], [6.375, -5.52, -7.416], [3.184, -11.042, -5.518], [1.601, -8.278, -5.522], [0.002, -5.524, -5.529], [4.785, -8.288, -5.523], [3.189, -5.523, -5.525], [1.596, -2.761, -5.521], [0.0, 0.0, -5.502], [3.188, -3.683, -4.853], [0.006, -9.203, -4.854], [4.784, -11.961, -4.854], [3.191, -9.202, -4.853], [1.595, -6.439, -4.854], [0.003, -3.683, -4.856], [4.782, -6.446, -4.853], [3.188, -3.682, -2.917], [0.0, -9.204, -2.917], [4.783, -11.965, -2.917], [3.188, -9.204, -2.917], [1.594, -6.443, -2.917], [0.0, -3.682, -2.917], [4.783, -6.443, -2.917], [3.188, -11.045, -2.277], [1.594, -8.284, -2.277], [0.0, -5.522, -2.277], [4.783, -8.284, -2.277], [3.188, -5.522, -2.277], [1.594, -2.761, -2.277], [0.0, 0.0, -2.277], [3.188, -11.045, -0.32], [1.594, -8.284, -0.32], [0.0, -5.522, -0.32], [4.783, -8.284, -0.32], [3.188, -5.522, -0.32], [1.594, -2.761, -0.32], [0.0, 0.0, -0.32], [3.188, -3.682, 0.32], [0.0, -9.204, 0.32], [4.783, -11.965, 0.32], [3.188, -9.204, 0.32], [1.594, -6.443, 0.32], [0.0, -3.682, 0.32], [4.783, -6.443, 0.32], [3.188, -3.682, 2.277], [0.0, -9.204, 2.277], [4.783, -11.965, 2.277], [3.188, -9.204, 2.277], [1.594, -6.443, 2.277], [0.0, -3.682, 2.277], [4.783, -6.443, 2.277], [3.188, -11.045, 2.917], [1.594, -8.284, 2.917], [0.0, -5.522, 2.917], [4.783, -8.284, 2.917], [3.188, -5.522, 2.917], [1.594, -2.761, 2.917], [0.0, 0.0, 2.917], [3.215, -11.024, 4.977], [1.583, -8.296, 4.863], [-0.014, -5.547, 4.834], [4.8, -8.302, 4.919], [3.158, -5.526, 4.896], [1.622, -2.778, 4.817], [-0.035, 0.014, 4.885], [3.178, -3.682, 5.542], [-0.014, -9.238, 5.458], [4.838, -11.974, 5.579], [3.156, -9.142, 5.555], [1.555, -6.462, 5.558], [0.065, -3.739, 5.526], [4.753, -6.425, 5.502], [3.304, -10.873, 7.722], [4.452, -7.566, 7.814], [0.773, -6.554, 7.879], [1.154, -1.03, 7.797], [3.168, -9.002, 7.697], [4.974, -11.768, 7.629], [0.852, -3.77, 7.85], [3.264, -3.545, 7.502], [-0.111, -2.241, 8.684], [3.424, -5.16, 8.522], [0.218, -8.105, 9.109], [1.467, -5.129, 9.127], [-1.352, -6.982, 9.444], [4.919, -5.098, 9.823], [2.069, -8.796, 9.995], [5.675, -7.112, 10.583], [3.88, -8.01, 10.774], [0.832, -4.84, 10.86], [-0.818, -5.915, 11.058], [2.46, -10.45, 11.134], [4.257, -4.205, 11.626], [0.15, -3.241, 11.832], [1.213, -8.039, 11.828], [2.352, -5.043, 11.956], [4.535, -9.824, 12.012], [5.491, -5.911, 12.499], [2.962, -7.008, 12.431], [-0.616, -7.39, 12.696], [1.544, -9.809, 13.083], [-0.195, -2.012, 13.434], [1.518, -4.275, 13.804], [3.369, -11.199, 14.178], [1.586, -7.125, 14.879], [4.68, -5.422, 14.704], [3.96, -8.718, 15.11], [-0.926, -5.875, 15.495], [1.202, -0.71, 15.791], [3.534, -2.8, 16.236], [0.316, -3.37, 16.426], [5.367, -4.39, 17.007], [2.115, -5.49, 17.114], [2.101, -8.403, 17.466], [4.972, -6.818, 17.721], [4.554, -9.927, 18.226], [-0.5, -7.156, 18.539], [1.551, -1.952, 18.746], [4.056, -4.083, 19.193], [0.806, -4.657, 19.627], [5.869, -5.756, 19.974], [2.638, -6.833, 19.858], [2.398, -9.707, 20.155], [5.517, -8.097, 20.744], [-1.544, -5.562, 21.467], [-0.09, -8.397, 21.678], [2.191, -3.178, 21.825]]}, "structure_relaxed_in_r2scan": {"lattice_angstrom": [[-1.594, -8.284, 0.0], [6.377, -5.523, 0.0], [2.909, 2.512, 37.114]], "species": ["Zr", "Al", "Zr", "Fe", "Al", "N", "Zr", "Zr", "Zr", "Zr", "Zr", "Zr", "N", "N", "N", "N", "N", "N", "N", "Ga", "Ga", "Ga", "Ga", "Ga", "Ga", "Ga", "N", "N", "N", "N", "N", "N", "N", "Ga", "Ga", "Ga", "Ga", "Ga", "Ga", "Ga", "N", "N", "N", "N", "N", "N", "N", "Ga", "Ga", "Ga", "Ga", "Ga", "Ga", "Ga", "N", "N", "N", "N", "N", "N", "N", "Ga", "Ga", "Ga", "Ga", "Ga", "Ga", "Ga", "N", "N", "N", "N", "N", "N", "N", "Ga", "Ga", "Ga", "Ga", "Ga", "Ga", "Ga", "N", "N", "N", "N", "N", "N", "N", "Ga", "Ga", "Ga", "Ga", "Ga", "Ga", "Ga", "N", "N", "N", "N", "N", "N", "N", "Ga", "Ga", "Ga", "Ga", "Ga", "Ga", "Ga", "Ga", "Ga", "Ga", "Ga", "N", "N", "Ga", "N", "N", "Ga", "N", "N", "Ga", "N", "Zr", "Zr", "N", "Al", "N", "N", "Zr", "N", "N", "N", "Zr", "N", "Zr", "Zr", "Zr", "Al", "Zr", "Fe", "Al", "Zr", "Zr", "Zr", "Zr", "Zr", "Al", "Fe", "Zr", "Al", "Zr", "Zr", "Zr", "Zr", "Zr", "Al", "Fe", "Zr", "Al", "Zr", "Zr", "Zr", "Zr"], "cartesian_positions_angstrom": [[1.481, -7.656, -15.066], [6.367, -5.482, -14.818], [1.696, -2.335, -14.712], [3.219, -9.34, -14.189], [1.369, -5.043, -13.598], [2.953, -3.877, -13.713], [4.727, -4.515, -12.65], [3.214, -7.351, -12.556], [4.871, -10.12, -12.454], [-0.085, -7.335, -12.481], [1.602, -10.207, -12.427], [-0.014, -1.778, -12.463], [1.613, -8.266, -10.799], [3.147, -11.058, -10.78], [3.252, -5.545, -10.777], [4.792, -8.298, -10.77], [-1.577, -8.284, -10.778], [-0.076, -5.553, -10.708], [1.598, -2.689, -10.722], [1.599, -6.385, -10.108], [3.134, -3.731, -10.055], [0.057, -3.702, -10.062], [3.189, -9.197, -10.038], [4.732, -11.982, -10.011], [4.8, -6.446, -10.028], [0.022, -9.17, -9.995], [1.598, -6.438, -8.145], [3.188, -9.208, -8.11], [3.181, -3.688, -8.114], [0.005, -3.684, -8.119], [4.76, -11.974, -8.083], [4.795, -6.452, -8.097], [0.005, -9.185, -8.076], [0.0, -5.528, -7.47], [3.187, -5.529, -7.459], [1.594, -2.761, -7.453], [4.791, -8.294, -7.456], [1.603, -8.264, -7.452], [3.172, -11.048, -7.446], [6.373, -5.523, -7.426], [3.183, -11.044, -5.511], [1.598, -8.279, -5.515], [0.0, -5.525, -5.525], [4.784, -8.288, -5.518], [3.188, -5.525, -5.519], [1.594, -2.761, -5.516], [-0.001, -0.002, -5.498], [3.186, -3.684, -4.856], [0.004, -9.204, -4.856], [4.782, -11.963, -4.857], [3.188, -9.203, -4.856], [1.593, -6.44, -4.857], [0.001, -3.685, -4.859], [4.78, -6.447, -4.855], [3.188, -3.682, -2.917], [0.0, -9.204, -2.917], [4.783, -11.965, -2.917], [3.188, -9.204, -2.917], [1.594, -6.443, -2.917], [0.0, -3.682, -2.917], [4.783, -6.443, -2.917], [3.188, -11.045, -2.277], [1.594, -8.284, -2.277], [0.0, -5.522, -2.277], [4.783, -8.284, -2.277], [3.188, -5.522, -2.277], [1.594, -2.761, -2.277], [0.0, 0.0, -2.277], [3.188, -11.045, -0.32], [1.594, -8.284, -0.32], [0.0, -5.522, -0.32], [4.783, -8.284, -0.32], [3.188, -5.522, -0.32], [1.594, -2.761, -0.32], [0.0, 0.0, -0.32], [3.188, -3.682, 0.32], [0.0, -9.204, 0.32], [4.783, -11.965, 0.32], [3.188, -9.204, 0.32], [1.594, -6.443, 0.32], [0.0, -3.682, 0.32], [4.783, -6.443, 0.32], [3.188, -3.682, 2.277], [0.0, -9.204, 2.277], [4.783, -11.965, 2.277], [3.188, -9.204, 2.277], [1.594, -6.443, 2.277], [0.0, -3.682, 2.277], [4.783, -6.443, 2.277], [3.188, -11.045, 2.917], [1.594, -8.284, 2.917], [0.0, -5.522, 2.917], [4.783, -8.284, 2.917], [3.188, -5.522, 2.917], [1.594, -2.761, 2.917], [0.0, 0.0, 2.917], [3.211, -11.035, 4.954], [1.599, -8.294, 4.857], [-0.005, -5.549, 4.826], [4.814, -8.344, 4.857], [3.182, -5.549, 4.88], [1.636, -2.779, 4.808], [-0.022, 0.006, 4.857], [3.186, -3.712, 5.538], [-0.001, -9.238, 5.469], [4.836, -11.983, 5.568], [3.182, -9.142, 5.556], [1.57, -6.46, 5.56], [0.067, -3.732, 5.55], [4.79, -6.487, 5.553], [3.253, -10.863, 7.727], [4.385, -7.431, 7.816], [0.765, -6.444, 7.878], [1.113, -0.91, 7.791], [3.14, -8.985, 7.708], [4.933, -11.755, 7.6], [0.944, -3.652, 7.847], [3.234, -3.591, 7.509], [-0.08, -2.158, 8.708], [3.39, -5.222, 8.59], [0.241, -7.993, 9.078], [1.417, -5.026, 9.158], [-1.345, -6.897, 9.445], [4.93, -4.978, 9.863], [2.103, -8.722, 9.949], [5.572, -7.018, 10.515], [3.856, -8.005, 10.906], [0.776, -4.752, 10.876], [-0.866, -5.828, 11.058], [2.41, -10.377, 11.124], [4.224, -4.116, 11.626], [0.124, -3.168, 11.909], [1.168, -7.961, 11.802], [2.316, -4.946, 12.007], [4.519, -9.768, 12.074], [5.483, -5.817, 12.473], [2.879, -6.94, 12.434], [-0.668, -7.333, 12.67], [1.521, -9.71, 13.086], [-0.307, -1.908, 13.405], [1.438, -4.122, 13.751], [3.284, -11.127, 14.174], [1.518, -7.026, 14.866], [4.565, -5.342, 14.734], [3.878, -8.574, 15.122], [-0.995, -5.75, 15.427], [1.137, -0.583, 15.776], [3.444, -2.659, 16.228], [0.228, -3.249, 16.387], [5.264, -4.285, 16.952], [2.04, -5.39, 17.098], [2.026, -8.286, 17.444], [4.928, -6.69, 17.687], [4.456, -9.82, 18.22], [-0.558, -7.059, 18.502], [1.494, -1.84, 18.695], [3.951, -3.929, 19.146], [0.715, -4.566, 19.618], [5.725, -5.561, 19.945], [2.644, -6.692, 19.81], [2.278, -9.57, 20.18], [5.456, -7.914, 20.63], [-1.626, -5.349, 21.482], [-0.18, -8.203, 21.65], [2.021, -2.981, 21.795]]}}, {"contact_face": "(0001)", "contact_strains_percent": [6.1, 6.1], "area_angstrom2": 61.6, "formula": "Al9Fe4Ga56N64Zr29", "electron_barrier_eV": 0.74, "hole_barrier_eV": 2.41, "interface_energy_J_per_m2": -0.69, "rough_electron_barrier_at_the_opposite_face_eV": 0.77, "depth_of_the_deepest_atom_whose_bonding_differs_from_the_bulks_angstrom": 5.1, "k_mesh": [4, 4, 1], "largest_force_eV_per_angstrom": 0.126, "relaxation_settled": true, "thickest_mixed_layer_angstrom": 1.7, "contact_atoms": 42, "contact_atoms_over_3.6_angstrom_from_the_semiconductors": 18, "structure_from_the_learned_potential": {"lattice_angstrom": [[-1.594, 8.284, 0.0], [-6.377, -5.523, 0.0], [-2.875, -4.011, 36.112]], "species": ["Al", "Al", "Zr", "Zr", "Zr", "Al", "Fe", "Zr", "Zr", "Zr", "N", "Zr", "Zr", "Zr", "Al", "Zr", "N", "N", "N", "N", "N", "N", "N", "Ga", "Ga", "Ga", "Ga", "Ga", "Ga", "Ga", "N", "N", "N", "N", "N", "N", "N", "Ga", "Ga", "Ga", "Ga", "Ga", "Ga", "Ga", "N", "N", "N", "N", "N", "N", "N", "Ga", "Ga", "Ga", "Ga", "Ga", "Ga", "Ga", "N", "N", "N", "N", "N", "N", "N", "Ga", "Ga", "Ga", "Ga", "Ga", "Ga", "Ga", "N", "N", "N", "N", "N", "N", "N", "Ga", "Ga", "Ga", "Ga", "Ga", "Ga", "Ga", "N", "N", "N", "N", "N", "N", "N", "Ga", "Ga", "Ga", "Ga", "Ga", "Ga", "Ga", "N", "N", "N", "N", "N", "N", "N", "Ga", "Ga", "Ga", "Ga", "Ga", "Ga", "Ga", "Ga", "Ga", "Ga", "N", "N", "N", "N", "N", "Ga", "Ga", "Ga", "N", "Ga", "Zr", "N", "Zr", "N", "N", "Zr", "Zr", "N", "N", "N", "Al", "N", "Zr", "Zr", "Zr", "N", "Fe", "Zr", "Zr", "Al", "Al", "Zr", "Fe", "Zr", "Zr", "Zr", "Zr", "Zr", "Al", "Al", "Zr", "Fe", "Zr", "Zr", "Zr"], "cartesian_positions_angstrom": [[-6.299, -2.534, -18.775], [-4.827, 2.684, -15.879], [-6.441, -5.111, -15.983], [-2.786, 5.322, -15.902], [-3.624, -0.336, -15.866], [-6.443, -1.948, -16.048], [-1.524, -0.933, -14.299], [-2.209, 2.338, -14.319], [-6.427, 0.625, -14.326], [-4.168, -3.06, -14.261], [-5.039, -1.039, -13.735], [-2.914, 5.308, -12.776], [-6.308, -5.202, -12.793], [-3.433, -0.094, -12.751], [-4.765, 2.756, -12.787], [-6.345, -1.816, -12.158], [-4.782, 2.757, -10.815], [-4.872, -2.708, -10.76], [-6.36, -0.108, -10.737], [-1.518, 2.815, -10.749], [-1.593, 8.267, -10.683], [-3.194, 5.533, -10.674], [-3.17, 0.009, -10.634], [-4.853, 4.606, -10.15], [-6.342, 1.772, -10.145], [-3.143, 1.908, -10.129], [-1.586, -0.921, -10.03], [-6.382, -3.725, -9.956], [-1.626, 4.624, -9.944], [-4.732, -0.897, -9.928], [-4.803, 4.603, -8.171], [-6.363, 1.822, -8.168], [-3.175, 1.864, -8.156], [-1.588, -0.92, -8.1], [-6.376, -3.689, -8.061], [-1.598, 4.609, -8.053], [-4.771, -0.919, -8.042], [-4.782, 2.764, -7.5], [-7.948, 2.732, -7.456], [-3.165, 0.033, -7.453], [-3.223, 5.523, -7.456], [-1.603, 2.758, -7.43], [-4.769, -2.773, -7.432], [-6.372, 0.017, -7.43], [-4.779, -2.765, -5.502], [-6.375, 0.005, -5.501], [-3.182, 0.009, -5.514], [-4.782, 2.762, -5.543], [0.008, -0.007, -5.517], [-1.595, 2.76, -5.501], [-3.198, 5.521, -5.517], [-6.376, -3.687, -4.861], [-1.597, 4.606, -4.862], [-4.776, -0.918, -4.863], [-6.368, 1.846, -4.86], [-1.592, -0.92, -4.864], [-3.193, 1.846, -4.861], [-4.781, 4.595, -4.86], [-6.377, -3.682, -2.917], [-1.594, 4.602, -2.917], [-4.783, -0.92, -2.917], [-6.377, 1.841, -2.917], [-1.594, -0.92, -2.917], [-3.188, 1.841, -2.917], [-4.783, 4.602, -2.917], [-4.783, -2.761, -2.277], [-6.377, 0.0, -2.277], [-3.188, 0.0, -2.277], [-4.783, 2.761, -2.277], [0.0, 0.0, -2.277], [-1.594, 2.761, -2.277], [-3.188, 5.522, -2.277], [-4.783, -2.761, -0.32], [-6.377, 0.0, -0.32], [-3.188, 0.0, -0.32], [-4.783, 2.761, -0.32], [0.0, 0.0, -0.32], [-1.594, 2.761, -0.32], [-3.188, 5.522, -0.32], [-6.377, -3.682, 0.32], [-1.594, 4.602, 0.32], [-4.783, -0.92, 0.32], [-6.377, 1.841, 0.32], [-1.594, -0.92, 0.32], [-3.188, 1.841, 0.32], [-4.783, 4.602, 0.32], [-6.377, -3.682, 2.277], [-1.594, 4.602, 2.277], [-4.783, -0.92, 2.277], [-6.377, 1.841, 2.277], [-1.594, -0.92, 2.277], [-3.188, 1.841, 2.277], [-4.783, 4.602, 2.277], [-4.783, -2.761, 2.917], [-6.377, 0.0, 2.917], [-3.188, 0.0, 2.917], [-4.783, 2.761, 2.917], [0.0, 0.0, 2.917], [-1.594, 2.761, 2.917], [-3.188, 5.522, 2.917], [-4.822, -2.758, 4.887], [-6.387, 0.004, 4.878], [-3.157, -0.016, 4.905], [-4.777, 2.76, 4.861], [0.013, 0.003, 4.892], [-1.597, 2.759, 4.913], [-3.192, 5.525, 4.876], [-6.395, -3.694, 5.533], [-1.601, 4.61, 5.506], [-4.786, -0.904, 5.477], [-6.348, 1.84, 5.502], [-1.568, -0.938, 5.576], [-3.204, 1.836, 5.506], [-4.805, 4.604, 5.437], [-6.376, -0.005, 8.161], [-4.796, 2.902, 8.199], [-3.33, 0.079, 8.238], [-4.877, 4.678, 7.361], [-4.827, -0.889, 7.414], [-6.36, 1.849, 7.466], [-1.648, 4.614, 7.496], [-3.273, 1.874, 7.453], [-1.798, 7.982, 7.857], [-3.343, 5.619, 8.056], [-4.844, -2.693, 8.029], [-6.464, -3.773, 7.641], [-1.713, 2.773, 8.078], [-5.941, 1.7, 10.426], [-1.819, 7.598, 9.868], [-1.799, 5.057, 10.308], [-4.904, -2.516, 10.003], [-1.647, 2.956, 10.057], [-6.455, -4.018, 10.344], [-4.892, 4.636, 10.647], [-6.689, 0.212, 11.948], [-6.646, 3.415, 11.725], [-3.923, 0.49, 10.671], [-2.159, -0.626, 10.338], [-3.591, 6.168, 11.544], [-4.986, -1.033, 11.556], [-2.939, 2.143, 11.591], [-8.22, 1.765, 12.387], [-1.431, 0.766, 12.008], [-5.24, 3.314, 12.92], [-4.31, 5.469, 13.551], [-6.082, -3.784, 13.525], [-2.399, 0.251, 13.835], [-7.269, -0.837, 13.522], [-5.271, 1.236, 13.909], [-6.152, 3.348, 15.289], [-8.563, 1.129, 15.472], [-2.791, 3.191, 14.778], [-5.089, -1.474, 15.44], [-4.59, 4.498, 16.909], [-6.523, -4.268, 16.841], [-7.675, -1.269, 17.07], [-3.247, 1.02, 16.17], [-5.857, 1.361, 17.031], [-6.171, 3.35, 18.599], [-8.449, 1.068, 18.732], [-2.874, 2.229, 18.664], [-5.297, -1.824, 18.621]]}, "structure_relaxed_in_r2scan": {"lattice_angstrom": [[-1.594, 8.284, 0.0], [-6.377, -5.523, 0.0], [-2.731, -4.049, 36.186]], "species": ["Al", "Al", "Zr", "Zr", "Zr", "Al", "Fe", "Zr", "Zr", "Zr", "N", "Zr", "Zr", "Zr", "Al", "Zr", "N", "N", "N", "N", "N", "N", "N", "Ga", "Ga", "Ga", "Ga", "Ga", "Ga", "Ga", "N", "N", "N", "N", "N", "N", "N", "Ga", "Ga", "Ga", "Ga", "Ga", "Ga", "Ga", "N", "N", "N", "N", "N", "N", "N", "Ga", "Ga", "Ga", "Ga", "Ga", "Ga", "Ga", "N", "N", "N", "N", "N", "N", "N", "Ga", "Ga", "Ga", "Ga", "Ga", "Ga", "Ga", "N", "N", "N", "N", "N", "N", "N", "Ga", "Ga", "Ga", "Ga", "Ga", "Ga", "Ga", "N", "N", "N", "N", "N", "N", "N", "Ga", "Ga", "Ga", "Ga", "Ga", "Ga", "Ga", "N", "N", "N", "N", "N", "N", "N", "Ga", "Ga", "Ga", "Ga", "Ga", "Ga", "Ga", "Ga", "Ga", "Ga", "N", "N", "N", "N", "N", "Ga", "Ga", "Ga", "N", "Ga", "Zr", "N", "Zr", "N", "N", "Zr", "Zr", "N", "N", "N", "Al", "N", "Zr", "Zr", "Zr", "N", "Fe", "Zr", "Zr", "Al", "Al", "Zr", "Fe", "Zr", "Zr", "Zr", "Zr", "Zr", "Al", "Al", "Zr", "Fe", "Zr", "Zr", "Zr"], "cartesian_positions_angstrom": [[-6.436, -2.516, -18.598], [-4.998, 2.613, -16.012], [-6.547, -5.204, -16.021], [-2.896, 5.202, -15.88], [-3.727, -0.394, -15.851], [-6.54, -2.03, -15.955], [-1.568, -0.994, -14.307], [-2.4, 2.214, -14.441], [-6.474, 0.632, -14.363], [-4.243, -3.159, -14.285], [-5.113, -1.102, -13.756], [-2.942, 5.29, -12.774], [-6.395, -5.26, -12.828], [-3.459, -0.186, -12.761], [-4.794, 2.652, -12.749], [-6.441, -1.815, -12.218], [-4.791, 2.766, -10.785], [-4.87, -2.696, -10.742], [-6.355, -0.114, -10.68], [-1.52, 2.823, -10.709], [-1.593, 8.264, -10.695], [-3.2, 5.527, -10.669], [-3.18, 0.006, -10.643], [-4.864, 4.618, -10.152], [-6.355, 1.766, -10.151], [-3.143, 1.899, -10.153], [-1.591, -0.919, -10.046], [-6.372, -3.715, -9.982], [-1.619, 4.624, -9.943], [-4.75, -0.908, -9.932], [-4.802, 4.607, -8.154], [-6.368, 1.822, -8.15], [-3.18, 1.859, -8.149], [-1.591, -0.921, -8.088], [-6.377, -3.694, -8.057], [-1.604, 4.612, -8.03], [-4.768, -0.921, -8.016], [-4.783, 2.763, -7.513], [-7.953, 2.734, -7.465], [-3.167, 0.032, -7.459], [-3.224, 5.525, -7.458], [-1.605, 2.755, -7.449], [-4.775, -2.775, -7.439], [-6.373, 0.013, -7.438], [-4.781, -2.766, -5.493], [-6.376, 0.005, -5.492], [-3.183, 0.011, -5.505], [-4.782, 2.761, -5.538], [0.007, -0.008, -5.509], [-1.595, 2.759, -5.5], [-3.2, 5.522, -5.503], [-6.378, -3.688, -4.87], [-1.598, 4.604, -4.872], [-4.777, -0.919, -4.872], [-6.369, 1.845, -4.869], [-1.594, -0.919, -4.871], [-3.193, 1.847, -4.87], [-4.784, 4.593, -4.868], [-6.377, -3.682, -2.917], [-1.594, 4.602, -2.917], [-4.783, -0.92, -2.917], [-6.377, 1.841, -2.917], [-1.594, -0.92, -2.917], [-3.188, 1.841, -2.917], [-4.783, 4.602, -2.917], [-4.783, -2.761, -2.277], [-6.377, 0.0, -2.277], [-3.188, 0.0, -2.277], [-4.783, 2.761, -2.277], [0.0, 0.0, -2.277], [-1.594, 2.761, -2.277], [-3.188, 5.522, -2.277], [-4.783, -2.761, -0.32], [-6.377, 0.0, -0.32], [-3.188, 0.0, -0.32], [-4.783, 2.761, -0.32], [0.0, 0.0, -0.32], [-1.594, 2.761, -0.32], [-3.188, 5.522, -0.32], [-6.377, -3.682, 0.32], [-1.594, 4.602, 0.32], [-4.783, -0.92, 0.32], [-6.377, 1.841, 0.32], [-1.594, -0.92, 0.32], [-3.188, 1.841, 0.32], [-4.783, 4.602, 0.32], [-6.377, -3.682, 2.277], [-1.594, 4.602, 2.277], [-4.783, -0.92, 2.277], [-6.377, 1.841, 2.277], [-1.594, -0.92, 2.277], [-3.188, 1.841, 2.277], [-4.783, 4.602, 2.277], [-4.783, -2.761, 2.917], [-6.377, 0.0, 2.917], [-3.188, 0.0, 2.917], [-4.783, 2.761, 2.917], [0.0, 0.0, 2.917], [-1.594, 2.761, 2.917], [-3.188, 5.522, 2.917], [-4.824, -2.752, 4.874], [-6.386, -0.0, 4.852], [-3.157, -0.018, 4.899], [-4.779, 2.761, 4.853], [0.03, 0.014, 4.863], [-1.605, 2.747, 4.888], [-3.193, 5.536, 4.86], [-6.399, -3.692, 5.55], [-1.607, 4.602, 5.492], [-4.787, -0.899, 5.503], [-6.353, 1.83, 5.508], [-1.539, -0.926, 5.602], [-3.211, 1.828, 5.53], [-4.803, 4.614, 5.448], [-6.458, -0.039, 8.181], [-4.866, 2.882, 8.17], [-3.346, 0.056, 8.289], [-4.889, 4.68, 7.361], [-4.853, -0.877, 7.439], [-6.393, 1.811, 7.453], [-1.676, 4.578, 7.43], [-3.311, 1.851, 7.477], [-1.822, 7.979, 7.866], [-3.311, 5.462, 8.166], [-4.86, -2.688, 8.044], [-6.483, -3.768, 7.622], [-1.744, 2.76, 8.101], [-5.864, 1.668, 10.486], [-1.799, 7.633, 9.865], [-1.749, 4.996, 10.535], [-4.917, -2.547, 10.011], [-1.722, 2.962, 10.078], [-6.465, -4.022, 10.376], [-4.878, 4.647, 10.613], [-6.566, 0.222, 12.034], [-6.588, 3.344, 11.729], [-3.892, 0.475, 10.546], [-2.111, -0.628, 10.332], [-3.639, 6.174, 11.535], [-4.911, -1.069, 11.58], [-2.946, 2.089, 11.656], [-8.13, 1.743, 12.415], [-1.395, 0.714, 12.024], [-5.098, 3.252, 12.835], [-4.262, 5.44, 13.543], [-5.936, -3.821, 13.455], [-2.352, 0.209, 13.712], [-7.253, -0.91, 13.522], [-5.226, 1.184, 13.933], [-6.018, 3.39, 15.308], [-8.597, 1.158, 15.517], [-2.803, 3.106, 14.866], [-5.054, -1.579, 15.518], [-4.563, 4.512, 16.966], [-6.424, -4.287, 16.819], [-7.682, -1.31, 17.144], [-3.139, 0.755, 16.023], [-5.728, 1.313, 17.01], [-6.147, 3.154, 18.664], [-8.348, 1.101, 18.776], [-2.867, 2.002, 18.636], [-5.266, -1.908, 18.678]]}}], "notes_on_the_results": {"notes": ["in cells 1, 2 and 3 one or more of the contact's atoms have at least four N neighbours, as in their nitride, which the mixed layer's thickness can miss; the barrier is that of this reacted interface", "in cells 1, 2 and 3 the two interfaces together hold much more N than the semiconductor's formula gives, as the search could add and remove atoms; a real contact with less N to draw on could have another barrier", "at electron barriers under 0.29 eV the Fermi level is inside r²SCAN's own conduction band, whose electrons may hold the barrier up", "in all of its cells the two crystals have mixed, so the interface isn't abrupt: the barrier there is that of the mixed layer found, and not of the contact's own crystal and face, and the interface energy includes the heat of that reaction, as far as this thin cell and short search let it go", "the search could add or remove atoms at the chemical potentials given, as if from a reservoir, and the interface energy includes what that gained; had the two crystals been their only source, with pure elements left over, the same cells would give 0.19 J/m², or less if those elements reacted in turn"]}, "run_times": ["structure search with the learned potential PET-MAD, 3 runs (162 to 165 atoms): 701 to 1,105 s each on 16 vCPUs (AMD EPYC).", "r²SCAN relaxation in our DFT code, 3 runs (162 to 165 atoms): 337 to 517 s each on 16 vCPUs (AMD EPYC).", "r²SCAN single point in our DFT code (165 atoms): 1,092 s on 16 vCPUs (AMD EPYC).", "r²SCAN single point in our DFT code, 2 runs (162 to 165 atoms): 239 to 290 s each on 16 vCPUs (AMD EPYC, Intel Xeon)."]}